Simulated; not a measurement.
{"property": "XPS core-level shifts at a defect", "host": "diamond", "formula": "C", "space_group": "Fd-3m", "defect": "Si on a site of C", "symbol": "Si_C(0)", "charge": 0, "series": ["Core-level shifts of the host's atoms around a guest on a site of C in diamond"], "method": "Every value is calculated by DFT, and not measured, in the plane-wave PAW program VASP 6.6.1. The cell has 216 sites, on a lattice from r²SCAN in our DFT code, with one mean-value k-point, a cutoff of 410 eV and the PAW files C and Si_GW. The start is the lowest state of this charge in an earlier search of many sites, shapes and spins, in r²SCAN and HSE06. Its relaxation is in the meta-GGA r²SCAN, as a closed shell. That state's bonds, charges and core levels are used to choose at most three atoms, within 5.5 Å of the defect. On that structure, r²SCAN, the screened hybrid HSE06 and the GGA PBEsol give each one's binding energy as the difference of two total energies (ΔSCF), without and with a whole core hole. Its electron leaves the cell, the valence electrons relax, and the atoms and the other core electrons are held. The hole has no spin, and there is no spin–orbit coupling. Such an energy holds a constant of the PAW file, so only its shift is given, from a reference in the same supercell. Our own code aligns each cell with the perfect one by its far atoms' core levels, and takes out the potential of a charged defect's images, as Kumagai and Oba's point charges (Phys. Rev. B 89, 195205) in the crystal's calculated static permittivity. The warm-ups start from neutral atoms' density, which in a charged cell draws a harmless warning from VASP's mixer (BRMIX).", "definitions": "A positive shift is to a higher binding energy. It's that between two peaks of one sample, with one Fermi level, in the limit of few defects. A defect that moves the Fermi level also moves all the peaks together, which isn't counted. A charged defect's own potential is counted, with no screening by free carriers or by a nearby defect of the other sign. The initial-state part is from the Kohn–Sham core level in the ground state, and the screening part is the rest, which is negative where the electrons screen the hole better than at the reference. The final state is the one that an SCF with a closed shell reached, and there are no satellites, widths or intensities. Few atoms lie beside a dilute defect, so a shift doesn't show that its peak could be seen. A small v is a vacancy.", "lab_check": "This method missed its lab check, whose mark was a mean miss of 25%. On 36 shifts of a host's atom with one or two known bonds changed, r²SCAN's mean miss was 0.63 eV, or 56% of the measured shifts' mean size (59% in HSE06 and 52% in PBEsol). Of the 34 that were measured at 0.3 eV or more, it gave 33 the right sign and 1 almost no shift, but it gave the smaller shift of Si–H in silicon the wrong sign. All are lines of O, C, Si, Ge or As, so no metal's line was checked, and none was measured at a lone defect in a bulk crystal. They are of the same bond at a surface, at an interface or in a film, where its strain, screening and charge differ. Our shift was too large in 13 of the 14 where our defect was charged (mostly O–H), and too small in 15 of the 22 where it was neutral. On 6 shifts between two forms of a guest, mostly in heavily doped or implanted samples, r²SCAN's mean miss was 2.55 eV (89%), with every sign right. Most of that miss is from two shifts in SiO₂ between forms of opposite charge, which it made about 2.5 times too large.", "known_error": "In our tests in r²SCAN, a cell about twice as large moved 35 shifts at 16 charged defects by a mean 0.02 eV (1.5% of their mean size) and at most 0.08, and 12 shifts at 6 neutral ones by a mean 0.04 eV (6%) and at most 0.15, at a deep defect in silicon. A cutoff of 600 eV with harder PAW files for the light elements moved 20 shifts by a mean 0.01 eV (0.7%). Like atoms' core levels in the perfect cells differ by up to 0.04 eV, and mostly by under 0.01, so a shift of under 0.1 eV means little. Searching 61 defects again, with three times the random moves, found a lower state at 7 of their 183 stable charges (4%).", "notes": ["Si's own line isn't given, as this defect is the reference for Si's other forms in this crystal.", "With one k-point, atoms that should be alike beside a deep defect in silicon can differ in their places and shifts, and the most shifted of them is the one given. This host has shown the same error.", "In the lab check, r²SCAN gave this defect's C with 3 C at 1.52 Å and 1 Si at 1.72 Å a 1s shift of -1.19 eV from the host's mean line."], "lines": [{"line": "C 1s", "atom": "C2", "which": "the C whose bonds the defect changes most, or one of several such, which is on or near a site of its own, 1.7 Å from the nearest part of the defect", "neighbours_in_r²SCAN": "3 C at 1.52 Å and 1 Si at 1.72 Å", "against": "the line of C in the perfect crystal", "shift_eV": {"r²SCAN": -1.19, "HSE06": -1.23, "PBEsol": -1.14}, "agreement_between_methods": "The three methods agree on the sign. They span 0.09 eV, or 8% of their mean size.", "parts_in_r²SCAN_eV": {"initial_state": -1.27, "screening": 0.08}, "alignment_and_images_included_in_r²SCAN_eV": 0.09, "reference_sites_in_r²SCAN": [{"neighbours": "4 C at 1.54 Å"}]}], "structure_in_r²SCAN": {"shape": "One Si lies on a 4-fold site of C, with 4 C at 1.72 Å.", "largest_force_eV_per_Å": 0.02, "triplet_above_the_closed_shell_at_this_structure_and_k_point_eV": 4.97, "nearest_and_most_shifted_atoms": {"columns": "atom, x, y and z (Å from the defect's middle), and initial-state shift (eV; C 1s) from its own site in the perfect crystal, or for one of the defect's own atoms from its reference", "rows": ["Si1 0.000 0.000 0.000 –", "C2 -0.994 -0.994 0.995 -1.27", "C3 -0.994 0.995 -0.995 -1.27", "C4 0.995 0.994 0.994 -1.27", "C5 0.995 -0.994 -0.995 -1.26", "C6 -1.813 0.013 -1.814 +0.08", "C7 0.013 -1.813 -1.813 +0.09", "C8 -1.813 -1.813 0.013 +0.08", "C9 -1.813 1.814 -0.012 +0.09", "C10 -1.813 -0.012 1.814 +0.09", "C11 1.814 -1.813 -0.012 +0.09", "C12 0.012 1.814 1.814 +0.09", "C13 -0.012 1.814 -1.814 +0.09", "C14 1.814 -0.012 -1.813 +0.09", "C15 -0.012 -1.813 1.814 +0.09", "C16 1.814 1.814 0.013 +0.09", "C17 -2.679 0.891 0.891 +0.09", "C18 -2.679 -0.891 -0.891 +0.09", "C19 -0.890 2.680 0.891 +0.09", "C20 -0.890 0.891 2.680 +0.09"]}, "primitive_cell_Å": ["0.0000 1.7799 -1.7799", "-1.7799 -1.7799 0.0000", "0.0000 1.7799 1.7799"], "supercell_matrix": [[-3, 0, 3], [-3, 0, -3], [-3, -6, -3]], "nearest_image_Å": 10.7}, "run_times": ["r²SCAN relaxation in VASP, with core levels, a triplet's single point and Bader charges (216 atoms): 265 s on 16 vCPUs (AMD EPYC).", "r²SCAN relaxation of the perfect cell in VASP, with core levels and Bader charges (216 atoms): 156 s on 16 vCPUs (AMD EPYC).", "r²SCAN single point in VASP, and its Bader charges in critic2 (216 atoms): 141 s on 16 vCPUs (AMD EPYC).", "r²SCAN single points without a core hole and with each, in VASP, from a semilocal warm-up, 2 runs (216 atoms): 201 to 229 s each on 16 vCPUs (AMD EPYC, Intel Xeon).", "HSE06 single point without a core hole, in VASP, from a semilocal warm-up, 2 runs (216 atoms): 224 to 385 s each on 16 vCPUs (AMD EPYC, Intel Xeon).", "HSE06 single point with a core hole, in VASP, from a semilocal warm-up, 2 runs (216 atoms): 319 to 345 s each on 16 vCPUs (AMD EPYC, Intel Xeon).", "PBEsol single points without a core hole and with each, in VASP, from a semilocal warm-up, 2 runs (216 atoms): 130 to 156 s each on 16 vCPUs (AMD EPYC).", "PBEsol single point without a core hole, in VASP, from a semilocal warm-up (216 atoms): 80 s on 16 vCPUs (AMD EPYC)."]}